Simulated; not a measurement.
{"formula": "La3Cu2Sn4", "space_group": "C2/m", "property": "plasma frequency and Fermi velocity", "method": {"name": "r²SCAN", "program": "The DFT code and BoltzTraP2 26.3.1", "known_error": "In our tests on 28 metals, its plasma frequencies missed the measured ones by 13% in the median and were mostly too high, most of all in the magnets Fe and FeSn, at 1.7 and 2.6 times the measured."}, "notes": ["BoltzTraP2 interpolated the bands from 642 irreducible k-points. The sums over the Fermi surface are at 300 K, without spin–orbit coupling. The plasma frequency is Drude's, unscreened. All electrons are taken to have one mean free path λ, which isn't calculated. Correlations that make electrons heavier are left out."], "values": {"plasma_frequency_eV": 2.5, "rms_fermi_velocity_1e5_m_per_s": 3.6, "resistivity_times_mean_free_path_1e-16_ohm_m2": 31.7, "lowest_plasma_frequency_eV": 1.65, "highest_plasma_frequency_eV": 2.87, "resistivity_times_mean_free_path_along_best_axis_1e-16_ohm_m2": 25.3, "resistivity_times_mean_free_path_along_worst_axis_1e-16_ohm_m2": 52.0}, "structure": {"cell": {"a": 11.923, "b": 4.586, "c": 8.995, "beta": 101.89}, "sites": [["La", "2a", 0, 0, 0], ["La", "4i", 0.3422, 0, 0.3342], ["Cu", "4i", 0.3959, 0, 0.7154], ["Sn", "4i", 0.068, 0, 0.3845], ["Sn", "4i", 0.2879, 0, 0.9292]], "relaxed_in": "r²SCAN", "starting_structure": "a calculated one from the Alexandria database"}, "ground_state": {"method": "r²SCAN", "program": "dft", "energy_above_hull_meV_per_atom": 0, "magnetic_order": "none"}, "notes_on_the_results": {"notes": ["The plasma frequency is 2.87 eV at 4° from [10−1], 2.79 along b and 1.65 at 12° from [101], with a root mean square of 2.50. On their own k-mesh, these sums have 0.49 states per eV and atom at the Fermi level.", "The resistivity times λ is 25.3 × 10⁻¹⁶ Ω m² at 4° from [10−1], 28.0 along b and 52.0 at 13° from [101], with a harmonic mean of 31.7."]}, "run_times": {"this_property": ["r²SCAN single point with band energies, 5 runs (9 atoms, 200 k-points): from 12 s (bands at 88 k-points) to 33 s (bands at 642 k-points) on 16 vCPUs (AMD EPYC), summing to 2.0 min.", "BoltzTraP2, band interpolation and Boltzmann transport, 3 runs (9 atoms): from 3 s (4 bands, 88 irreducible k-points) to 3 s (5 bands, 642 irreducible k-points) on 4 vCPUs (AMD EPYC), summing to 9 s.", "Together these used 32 vCPU-minutes."]}}